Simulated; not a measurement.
{"formula": "ZnHfF6", "space_group": "Fm-3m", "property": "band gap under pressure", "method": {"name": "r²SCAN, from cells of slightly less and more volume with the shape and atoms relaxed, at 0 K", "program": "dft", "known_error": "In our tests of r²SCAN on nine mostly stiff crystals without moments, the gap's dE/d ln V was on average 1.0 eV from the measured one and its dE/dP 7 meV per GPa, though a soft crystal's error per GPa can be many times that."}, "notes": ["The slopes leave out spin–orbit coupling, which can change them.", "The remaining notes are on the crystal's structure and ground state.", "The gap of a halide in r²SCAN is typically 25 to 35% too narrow, by our tests."], "caution": "Some of these results are doubtful; see the notes after them.", "structure": {"cell": {"a": 8.029}, "sites": [["Zn", "4a", 0, 0, 0], ["Hf", "4b", 0.5, 0.5, 0.5], ["F", "24e", 0.251, 0, 0]], "relaxed_in": "r²SCAN", "starting_structure": "a calculated one from the Open Quantum Materials Database"}, "values": {"gap_slope_with_pressure_meV_per_GPa": null, "gap_slope_with_log_volume_eV": null, "least_direct_gap_slope_with_log_volume_eV": null, "hydrostatic_bulk_modulus_GPa": 91.9}, "ground_state": {"method": "r²SCAN", "program": "dft", "energy_above_hull_meV_per_atom": 14, "band_gap_eV": 6.89, "band_gap_with_spin_orbit_eV": 6.83, "magnetic_order": "none"}, "notes_on_the_results": {"notes": ["With 2% less and more volume (steps of 0.02 in ln V), and the shape and atoms relaxed, the pressure changes by +1.93 and −1.75 GPa, which is a bulk modulus of 91.9 GPa.", "The r²SCAN gap changes by −33 meV when squeezed and by +20 meV when stretched. Those make no single slope. The squeezed side alone gives a dE/d ln V of 1.65 eV and the stretched side 1.00, and neither counts as a result.", "The least direct gap changes by −26 meV when squeezed and by +12 meV when stretched. Those make no single slope. The squeezed side alone gives a dE/d ln V of 1.28 eV and the stretched side 0.60, and neither counts as a result."]}, "run_times": {"this_property": ["r²SCAN relaxation in a fixed cell, 3 runs (8 atoms, 7×7×7 k-mesh): from 9 s (1 step) to 15 s (3 steps) on 4 vCPUs (AMD EPYC), summing to 38 s.", "r²SCAN single point with band energies, 3 runs (8 atoms, 4×4×4 k-mesh, bands at 24 k-points): 7 s each on 4 vCPUs (AMD EPYC), summing to 21 s.", "Together these used 3.9 vCPU-minutes."]}}